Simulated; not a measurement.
{"material": "Al4Ca", "structure_type": "space group I4/mmm", "space_group": "I4/mmm (139)", "method": "Plane-wave PAW DFT, on a perfect, fully ordered crystal. r²SCAN, PBEsol and RPBE each relaxed it at 0 K within its space group, and searched its primitive cell for a lower electronic or magnetic state. Each keeps its own lattice. The main method is r²SCAN, whose lattice and moments any further method takes, with no such search. Spin–orbit coupling is left out unless it's named. The linearised Boltzmann equation was solved with harmonic phonons and their couplings from density-functional perturbation theory. It leaves out thermal expansion, anharmonicity, defects, and scattering by other electrons or by spins. A mean resistivity is that of the mean conductivity. A mean free path is the Fermi surface's ρλ over the resistivity, unless it's weighted by the current.", "lab_check": "This method missed its lab check. At room temperature the main method differed from the measured phonon-limited resistivities of 10 compounds by a factor of 1.6 on average (7 too low). Studies of one compound can differ by 70%. It differed from 16 less certain values, most of which include defects' resistance, by a factor of 1.9 on average (15 too low).", "conventional_cell_by_method": {"r²SCAN": {"a_A": 4.3331, "c_A": 11.1918}, "PBEsol": {"a_A": 4.2968, "c_A": 11.2075}, "RPBE": {"a_A": 4.3897, "c_A": 11.3197}}, "primitive_cell_in_r²SCAN": {"vectors_A": [[-2.1666, 2.1666, 5.5959], [2.1666, -2.1666, 5.5959], [2.1666, 2.1666, -5.5959]], "fractional_sites": [["Ca", 0.0, 0.0, 0.0], ["Al", 0.75, 0.25, 0.5], ["Al", 0.3863, 0.3863, 0.0], ["Al", 0.6137, 0.6137, 0.0], ["Al", 0.25, 0.75, 0.5]]}, "by_method": {"r²SCAN": {"resistivity_uohm_cm": {"295 K": {"along a": 18.1, "along c": 45.8, "mean": 22.7}, "373 K": {"along a": 23.4, "along c": 59.3, "mean": 29.3}, "673 K": {"along a": 43.0, "along c": 108.0, "mean": 53.8}}, "at_295_K": {"mean_free_path_nm": {"along a": 8.54, "along c": 8.12}, "current_weighted_mean_free_path_nm": {"along a": 9.52, "along c": 8.44}}, "on_the_0_K_Fermi_surface": {"electron_phonon_coupling": 0.416, "transport_coupling": {"along a": 0.47, "along c": 0.384}, "log_mean_phonon_meV": 14.6, "squared_plasma_energy_eV2": {"along a": 28.2, "along c": 9.06}}}, "PBEsol": {"resistivity_uohm_cm": {"295 K": {"along a": 18.2, "along c": 38.6, "mean": 22.1}, "373 K": {"along a": 23.4, "along c": 49.6, "mean": 28.4}, "673 K": {"along a": 42.8, "along c": 90.0, "mean": 51.8}}, "at_295_K": {"mean_free_path_nm": {"along a": 7.86, "along c": 7.37}, "current_weighted_mean_free_path_nm": {"along a": 8.72, "along c": 7.89}}, "on_the_0_K_Fermi_surface": {"electron_phonon_coupling": 0.43, "transport_coupling": {"along a": 0.476, "along c": 0.398}, "log_mean_phonon_meV": 14.3, "squared_plasma_energy_eV2": {"along a": 28.1, "along c": 11.0}}}, "RPBE": {"resistivity_uohm_cm": {"295 K": {"along a": 19.4, "along c": 53.1, "mean": 24.6}, "373 K": {"along a": 24.9, "along c": 67.9, "mean": 31.6}, "673 K": {"along a": 45.4, "along c": 121.0, "mean": 57.3}}, "at_295_K": {"mean_free_path_nm": {"along a": 7.57, "along c": 7.08}, "current_weighted_mean_free_path_nm": {"along a": 8.47, "along c": 7.55}}, "on_the_0_K_Fermi_surface": {"electron_phonon_coupling": 0.449, "transport_coupling": {"along a": 0.514, "along c": 0.42}, "log_mean_phonon_meV": 12.6, "squared_plasma_energy_eV2": {"along a": 28.6, "along c": 8.41}}}}, "mean_resistivity_at_295_K": {"range_across_methods_as_percent_of_their_mean": 11.0, "over_copper's_in_the_same_functional": {"r²SCAN": 13.7, "PBEsol": 13.6, "RPBE": 13.2}}, "convergence_in_r²SCAN_at_295_K": {"meshes": {"electrons": [20, 20, 20], "phonons": [4, 4, 4], "scattering": [16, 16, 16]}, "compared_with": "only a scattering mesh of half the divisions", "largest_change_of_the_resistivity_along_an_axis_percent": 0.4}, "run_times": ["r²SCAN relaxation of the crystal, with a search for lower electronic states, in the DFT code (5 atoms): 234 s on 16 vCPUs (AMD EPYC).", "PBEsol relaxation of the crystal, with a search for lower electronic states, in the DFT code (5 atoms): 108 s on 32 vCPUs (AMD EPYC).", "RPBE relaxation of the crystal, with a search for lower electronic states, in the DFT code (5 atoms): 152 s on 32 vCPUs (AMD EPYC).", "r²SCAN phonons and phonon-limited resistivity, in the DFT code, 2 runs (5 atoms): 1,217 to 2,436 s each on 32 vCPUs (AMD EPYC).", "PBEsol phonons and phonon-limited resistivity, in the DFT code, 2 runs (5 atoms): 320 to 423 s each on 32 vCPUs (AMD EPYC).", "RPBE phonons and phonon-limited resistivity, in the DFT code, 2 runs (5 atoms): 609 to 737 s each on 32 vCPUs (AMD EPYC)."]}